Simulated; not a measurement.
{"formula": "SrPb2Se3", "space_group": "Immm", "property": "spin–orbit splittings at the band edges", "method": {"name": "r²SCAN with spin–orbit coupling", "program": "dft", "known_error": "In our tests on 11 semiconductors with no atom heavier than tellurium, r²SCAN's split-off energies were typically 5% under the measured ones (in Carrier and Wei, arXiv:cond-mat/0403409), while its gaps are usually too narrow, and its spin splittings have had only one test against measurement (Sakano et al., arXiv:1205.3005)."}, "notes": ["The bands, and so the gap, were made self-consistent with spin–orbit coupling, with no atom moved.", "The crystal has an inversion, which with time reversal keeps every level twofold, so no band's spins are split.", "Coordinates of k are in the reciprocal axes of the conventional cell.", "The remaining notes are on the crystal's structure and ground state.", "Without spin–orbit coupling, the gap in r²SCAN+rVV10 of a compound of Pb, Bi or Po can be far wider than the real one, as it is in PbTe and Bi₂Te₃.", "With spin–orbit coupling a gap in r²SCAN+rVV10 is usually too narrow, so it needn't be nearer the real one than the gap without."], "values": {"r²SCAN_gap_without_the_coupling_eV": 1.61, "r²SCAN_gap_with_the_coupling_eV": 0.93, "valence_top_at": "near k = (0, 0.57, 0)", "conduction_bottom_at": "near k = (0, 0.57, 0)", "valence_spin_splitting_meV": 0, "valence_spin_splitting_coefficient_α_eV_Å": 0, "conduction_spin_splitting_meV": 0, "conduction_spin_splitting_coefficient_α_eV_Å": 0}, "structure": {"cell": {"a": 4.371, "b": 6.17, "c": 13.135}, "sites": [["Sr", "2a", 0, 0, 0], ["Pb", "4i", 0, 0, 0.3334], ["Se", "2d", 0.5, 0, 0.5], ["Se", "4j", 0.5, 0, 0.1675]], "relaxed_in": "r²SCAN+rVV10", "starting_structure": "a calculated one from the Alexandria database"}, "ground_state": {"method": "r²SCAN+rVV10", "program": "dft", "energy_above_hull_meV_per_atom": 10, "magnetic_order": "none"}, "notes_on_the_results": {"notes": ["Without the coupling, neither edge is a threefold level that lies clear of the other bands, so no split-off energy is given."]}, "run_times": {"this_property": ["r²SCAN single point, 2 runs (6 atoms): 5 s (48 k-points) and 19 s (192 k-points) on 4 vCPUs (Intel Xeon).", "r²SCAN single point with band energies, 5 runs (6 atoms, 48 k-points): from 5 s (bands at 11 k-points) to 25 s (bands at 78 k-points) on 4 vCPUs (Intel Xeon), summing to 56 s.", "r²SCAN+SOC single point with band energies (6 atoms, 48 k-points, with a search for the band edges over many further k-points): 4 s on 16 vCPUs (AMD EPYC).", "Together these used 6.4 vCPU-minutes."]}}